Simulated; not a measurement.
{"formula": "RbAgCo2Cl6", "space_group": "C2/c", "property": "magnetic ordering temperature, exchange couplings and magnons", "method": {"name": "r²SCAN+U+rVV10 (U = 2.3 eV on Co) fit to collinear orders' energies, with a classical Monte Carlo", "program": "The DFT code and UppASD 6.0.2", "known_error": "On oxides and fluorides with a U it was mostly too low, and came within a quarter of the measured ordering temperature for 7 of 9 in our first test but only 1 of 11 in a second, where it gave 0.1 to 2 times the measured one, and it was far too high for a ferromagnetic iodide."}, "notes": ["These values belong to the calculated collinear order, which may well not be the real one, and another order would have others.", "The couplings are from the energies of collinear orders, with the relaxed crystal held. 22 runs were made, in cells of up to 40 atoms. The k-meshes have 12 to 24 points.", "The Curie–Weiss temperature is much rougher than an ordering temperature, and can have the wrong sign where couplings compete.", "A coupling's neighbours are the number of such pairs that an atom of its first site has, on average.", "With the same couplings, quantum spins S would have mean-field and Curie–Weiss temperatures (S + 1)/S times as large as these classical ones.", "With a U the couplings and magnons may still be too strong. Classical spins order too low, which can hide that in the temperature.", "The remaining notes are on the crystal's structure and ground state.", "In our tests on five chlorides and bromides, the gap in r²SCAN with a U was up to 1.5 eV too narrow.", "r²SCAN+U+rVV10 can choose the wrong magnetic order, or give one to a crystal that really has none."], "caution": "Some of these results are doubtful; see the notes after them.", "values": {"neel_temperature_K": 13, "mean_field_temperature_K": 52, "curie_weiss_temperature_K": -55, "model_keeps_the_order": null, "magnon_bandwidth_meV": null, "mean_spins_with_what_they_induce_μB": {"Co": 3.0}, "chief_couplings": [{"pair": "Co–Co", "distance_Å": 4.11, "neighbours": 2, "spins": "opposed", "J_meV": -6.54}, {"pair": "Co–Co", "distance_Å": 5.51, "neighbours": 1, "spins": "opposed", "J_meV": -0.08}, {"pair": "Co–Co", "distance_Å": 5.59, "neighbours": 1, "spins": "parallel", "J_meV": -0.12}, {"pair": "Co–Co", "distance_Å": 5.93, "neighbours": 2, "spins": "parallel", "J_meV": 0.03}, {"pair": "Co–Co", "distance_Å": 6.2, "neighbours": 1, "spins": "opposed", "J_meV": 0.03}, {"pair": "Co–Co", "distance_Å": 7.01, "neighbours": 2, "spins": "parallel", "J_meV": -0.1}, {"pair": "Co–Co", "distance_Å": 7.5, "neighbours": 2, "spins": "opposed", "J_meV": -0.16}, {"pair": "Co–Co", "distance_Å": 7.58, "neighbours": 1, "spins": "parallel", "J_meV": -0.14}, {"pair": "Co–Co", "distance_Å": 7.6, "neighbours": 1, "spins": "opposed", "J_meV": -0.39}, {"pair": "Co–Co", "distance_Å": 7.6, "neighbours": 1, "spins": "opposed", "J_meV": -0.04}, {"pair": "Co–Co", "distance_Å": 7.81, "neighbours": 1, "spins": "parallel", "J_meV": -0.04}]}, "structure": {"cell": {"a": 13.158, "b": 11.688, "c": 7.007, "beta": 106.49}, "sites": [["Rb", "4e", 0, 0.1927, 0.25], ["Ag", "4e", 0, 0.6075, 0.25], ["Co", "8f", 0.2146, 0.0916, 0.7657], ["Cl", "8f", 0.1087, 0.4214, 0.1375], ["Cl", "8f", 0.1348, 0.0324, 0.0051], ["Cl", "8f", 0.1599, 0.271, 0.6783]], "relaxed_in": "r²SCAN+U+rVV10 (U = 2.3 eV on Co)", "starting_structure": "a calculated one from the Alexandria database"}, "ground_state": {"method": "r²SCAN+U+rVV10", "program": "dft", "energy_above_hull_meV_per_atom": 44, "magnetic_order": "antiferromagnetic"}, "notes_on_the_results": {"notes": ["They are fitted to E = −Σ J e·e over pairs of unit vectors, so a positive J favours parallel spins. There are 12 couplings, out to 7.8 Å, which take in those of longer bonds. Of the couplings, 1 is too small to tell from none, and taken as none. The fit misses the energies by 0.01 meV per spin, where those energies span 14 meV per spin.", "All of one atom's couplings add up to: Co +13.4 meV. In such a sum each counts as positive where it favours this order. In the model, parallel spins lie 14 meV per spin above this order, with the structure held.", "Cooled in UppASD, the model ends in a spiral or canted state, 0.01 meV per spin below this order. That gain is 0.2% of the cooled state's energy. In that state the Co–Co pairs at 5.59 Å that are parallel in this order have a mean cosine of −0.03, and the Co–Co pairs at 7.60 Å that are opposed in this order have a mean cosine of −0.48. The gain is under twice what the fit misses its own energies by, so it doesn't show which state is really lower.", "In a classical Monte Carlo (UppASD) the cooled state orders at 13 K, against 52 K in mean field. That state isn't the collinear order that was calculated, but is nearly level with it and has no net moment either, so its temperatures are taken for the crystal's."]}, "run_times": {"this_property": ["r²SCAN+U+rVV10 single point, 22 runs (spin-polarised): from 13 s (20 atoms, 24 k-points) to 2.0 min (40 atoms, 12 k-points) on 16 vCPUs, summing to 14 min.", "UppASD, classical Heisenberg Monte Carlo temperature scan with the model's ground state and spin waves (4 spins and 30 couplings per cell, supercells of some thousands of spins): 45 s on 16 vCPUs (Intel Xeon).", "Together these used 3.9 vCPU-hours."]}}